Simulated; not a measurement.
{"formula": "Co2SbTe2", "space_group": "P6_3/mmc", "property": "one free layer's structure and bands, and the energy to peel it off the crystal", "method": {"name": "r²SCAN+rVV10", "program": "dft", "known_error": "In our tests its exfoliation energies lay within the wide scatter of measurements for three crystals and 35% under the one measurement for a fourth, and of gapless layers only graphene has been compared, whose work function it put 0.3 eV too low."}, "notes": ["The layer's values leave out spin–orbit coupling.", "The shortest contact between the crystal's layers is Te–Te.", "The layer was relaxed with about 14 Å of vacuum between its images, keeping its symmetry, and wasn't tested for distortions or unstable vibrations. Its cell is converged to about 0.3% by its stress, with any steps made between relaxations in fixed cells.", "The space group and the ground state are the bulk crystal's, as are the sizes of the errors in the later notes, though their warnings about the method hold for the layer too.", "The remaining notes are on the crystal's structure and ground state.", "r²SCAN puts the magnetic metals Cr, Fe and Co too low in energy beside many of their compounds, so this crystal's energy above the hull may be too high."], "values": {"exfoliation_energy_meV_per_Å2": 35.0, "exfoliation_energy_meV_per_atom": 87, "layer_band_gap_eV": 0.0, "layer_states_at_fermi_level_per_eV_per_atom": 0.49, "layer_work_function_eV": 5.01, "layer_magnetic_order": "none", "layer_thickness_between_outermost_nuclei_Å": 5.34, "layer_strain_when_freed_percent": -1.3, "layer_spacing_in_the_crystal_Å": 8.09, "shortest_contact_between_layers_Å": 3.64}, "structure": {"free_layer": {"layer_group_in_its_standard_setting": "p-6m2", "cell": {"a": 3.748, "b": 3.748, "gamma": 120.0}, "columns": ["element", "x", "y", "height_Å"], "atoms": [["Co", 0.6667, 0.3333, -1.315], ["Co", 0.6667, 0.3333, 1.315], ["Sb", 0.3333, 0.6667, 0.0], ["Te", 0.0, 0.0, -2.669], ["Te", 0.0, 0.0, 2.669]], "relaxed_in": "r²SCAN+rVV10"}, "bulk_crystal": {"cell": {"a": 3.796, "c": 16.189}, "sites": [["Co", "4e", 0, 0, 0.1695], ["Sb", "2c", "1/3", "2/3", 0.25], ["Te", "4f", "1/3", "2/3", 0.5897]], "relaxed_in": "r²SCAN+rVV10", "starting_structure": "a calculated one, made by putting other elements into a structure from the Materials Project or the Crystallography Open Database and relaxing it with the learned potential PET-OMat"}}, "ground_state": {"method": "r²SCAN+rVV10", "program": "dft", "energy_above_hull_meV_per_atom": 69, "magnetic_order": "none"}, "run_times": {"this_property": ["r²SCAN+rVV10 single point, 6 runs (10 atoms, 1,125 k-points): 11 to 58 s each on 16 vCPUs (AMD EPYC), summing to 3.0 min.", "r²SCAN+rVV10 single point, 4 runs (5 atoms, 225 k-points, cell with vacuum): from 12 s to 41 s (spin-polarised) on 4 vCPUs (AMD EPYC), summing to 97 s.", "r²SCAN+rVV10 relaxation in a fixed cell, 3 runs (5 atoms, 225 k-points, cell with vacuum): from 17 s to 19 s (both of those: 4 steps) on 4 vCPUs (AMD EPYC), summing to 55 s.", "r²SCAN+rVV10 single point with band energies (5 atoms, 225 k-points, bands at 108 k-points, cell with vacuum): 17 s on 4 vCPUs (AMD EPYC).", "Together these used 58 vCPU-minutes."]}}